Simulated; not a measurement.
{"formula": "BiSc6S3", "space_group": "P2_1/m", "property": "surface energy and work function", "of": {"face": "(1 0 -1)", "terminations": ["Bi (out of BiSc), with Sc at 0.89 Å beneath it as cut", "S, with Sc (out of BiSc) at 0.44 Å and Sc at 0.99 Å beneath it as cut"]}, "method": {"name": "r²SCAN on a slab", "program": "dft", "known_error": "In our r²SCAN tests on four faces of Fe and Ni, work functions were 0.25 to 1.0 eV too low, and Fe's mean surface energy matched measurement; other magnets' are untested."}, "notes": ["The slab was started in the crystal's magnetic order, and no other was tried at the face.", "The surface stress is rough: in our test on one face of a metal, it went from 0.8 to 1.9 N/m with the mesh and the thickness.", "The cut isn't flat, but goes round some atoms.", "The slab's two sides differ, so its energy and stress are their means, and any pair of numbers is in the order of the terminations.", "The slab is bare and stoichiometric. A learned potential (PET-OMat) chose its cut and starting positions, from which r²SCAN relaxed it, with its middle held. A reconstruction may have been missed, and no other thickness was tried.", "The values leave out spin–orbit coupling."], "caution": "The crystal's structure or ground state is in some doubt; see the notes after the results.", "structure": {"cell": {"a": 9.925, "b": 3.634, "c": 11.786, "beta": 101.63}, "sites": [["Bi", "2e", 0.0562, 0.25, 0.185], ["Sc", "2e", 0.1919, 0.25, 0.9556], ["Sc", "2e", 0.3792, 0.25, 0.5093], ["Sc", "2e", 0.534, 0.25, 0.1179], ["Sc", "2e", 0.6727, 0.25, 0.7357], ["Sc", "2e", 0.7932, 0.25, 0.2938], ["Sc", "2e", 0.9123, 0.25, 0.5976], ["S", "2e", 0.15, 0.25, 0.5576], ["S", "2e", 0.5184, 0.25, 0.3357], ["S", "2e", 0.6439, 0.25, 0.9428]], "relaxed_in": "r²SCAN", "starting_structure": "a calculated one from the Alexandria database", "slab": {"atoms": 40, "thickness_A": 16.6, "surface_cell": {"a": 3.63, "b": 13.79, "gamma": 90.0}}}, "values": {"mean_surface_energy_J_per_m2": 0.78, "work_function_eV": [3.65, 3.21], "mean_tensile_surface_stress_averaged_over_directions_N_per_m": 0.7, "outer_atoms_move_out_from_slab_middle_A": [{"Bi": -0.17}, {"S": -0.05}]}, "ground_state": {"method": "r²SCAN", "program": "dft", "energy_above_hull_meV_per_atom": 91, "magnetic_order": "antiferromagnetic", "kind_of_order_is_decided_in_this_method": false}, "notes_on_the_results": {"notes": ["The cut breaks 14.0 Sc–Sc (3.14 to 3.64 Å), 8.0 Bi–Sc (3.22 to 3.25 Å) and 8.0 Sc–S (2.45 to 2.87 Å) bonds per nm², for the two new faces together.", "The remaining notes are on the crystal's structure and ground state.", "The crystal's relaxation moved far from the starting structure.", "The magnetic order is undecided, since the lowest states are too close to rank with confidence. Only some starts reach its moments, and DFT often gives such a metal moments that the real one lacks, so this one's may not be real."]}, "run_times": {"this_property": ["The learned potential PET-OMat, first guess at the structure, which DFT may not use (20 atoms): 7 s on 4 vCPUs (Intel Xeon).", "The learned potential PET-OMat, screening and relaxations of candidate slabs, 4 runs: from 45 s (at most 96 atoms, 1 face) to 4.7 min (at most 96 atoms, 13 faces) on 16 vCPUs, summing to 8.2 min.", "r²SCAN relaxation in a fixed cell, 3 runs (spin-polarised, cell with vacuum): from 3.4 min (20 atoms, 40 k-points, 6 steps) to 11 min (40 atoms, 40 k-points, 6 steps) on 16 vCPUs (Intel Xeon), summing to 21 min.", "r²SCAN single point, 6 runs (spin-polarised): from 2.0 min (20 atoms, 90 k-points, cell with vacuum) to 10 min (40 atoms, 60 k-points, cell with vacuum) on 16 vCPUs, summing to 26 min.", "Together these used 15 vCPU-hours.", "These runs were for 3 cuts of its faces together."]}}